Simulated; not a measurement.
{"formula": "CuAlAsO", "space_group": "P4/nmm", "property": "plasma frequency and Fermi velocity", "method": {"name": "r²SCAN", "program": "The DFT code and BoltzTraP2 26.3.1", "known_error": "In our tests on 28 metals, its plasma frequencies missed the measured ones by 13% in the median and were mostly too high, most of all in the magnets Fe and FeSn, at 1.7 and 2.6 times the measured."}, "notes": ["BoltzTraP2 interpolated the bands from 440 irreducible k-points. The sums over the Fermi surface are at 300 K, without spin–orbit coupling. The plasma frequency is Drude's, unscreened. All electrons are taken to have one mean free path λ, which isn't calculated. Correlations that make electrons heavier are left out."], "values": {"plasma_frequency_eV": 5.1, "rms_fermi_velocity_1e5_m_per_s": 8.47, "resistivity_times_mean_free_path_1e-16_ohm_m2": 17.0, "lowest_plasma_frequency_eV": 1.06, "highest_plasma_frequency_eV": 6.21, "resistivity_times_mean_free_path_along_best_axis_1e-16_ohm_m2": 11.6, "resistivity_times_mean_free_path_along_worst_axis_1e-16_ohm_m2": 251}, "structure": {"origin_choice": 2, "cell": {"a": 3.447, "c": 9.11}, "sites": [["Cu", "2a", 0.75, 0.25, 0], ["Al", "2c", 0.25, 0.25, 0.4102], ["As", "2c", 0.25, 0.25, 0.8041], ["O", "2b", 0.75, 0.25, 0.5]], "relaxed_in": "r²SCAN", "starting_structure": "a calculated one from the Open Quantum Materials Database"}, "ground_state": {"method": "r²SCAN", "program": "dft", "energy_above_hull_meV_per_atom": 416, "magnetic_order": "none"}, "notes_on_the_results": {"notes": ["The plasma frequency is 6.21 eV in the ab plane and 1.06 along c, with a root mean square of 5.10. On their own k-mesh, these sums have 0.19 states per eV and atom at the Fermi level.", "The resistivity times λ is 11.6 × 10⁻¹⁶ Ω m² in the ab plane and 251 along c, with a harmonic mean of 17.0."]}, "run_times": {"this_property": ["r²SCAN single point with band energies, 2 runs (8 atoms, 384 k-points): 15 s (bands at 84 k-points) and 16 s (bands at 192 k-points) on 4 vCPUs (AMD EPYC).", "r²SCAN single point with band energies, 3 runs (8 atoms, 384 k-points): from 7 s (bands at 440 k-points) to 8 s (bands at 320 k-points) on 16 vCPUs (AMD EPYC), summing to 22 s.", "BoltzTraP2, band interpolation and Boltzmann transport, 3 runs (8 atoms, 6 bands): from 8 s (192 irreducible k-points) to 14 s (440 irreducible k-points) on 4 vCPUs (AMD EPYC), summing to 31 s.", "Together these used 10 vCPU-minutes."]}}